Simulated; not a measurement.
{"material": "amorphous Ge₃₅Sb₃₂Te₃₃", "family": "selector and phase-change alloys", "design": {"base": "Ge", "second": "Te", "second_percent": 33, "third": "Sb", "third_percent": 32, "fourth": null, "fourth_percent": 0}, "nominal_atomic_percent": {"Ge": 35.0, "Sb": 32.0, "Te": 33.0}, "method": "One cell of this glass, which learned potentials quenched from the melt and DFT then relaxed. One cell's values scatter about the glass's. The melts were cooled under a load, which was chosen to bring six trial glasses near their measured densities. So fast a quench leaves more disorder than a real glass has, and the composition may really crystallise or unmix. VASP then calculated the cells in r²SCAN+rVV10 at one k-point, without spin. A cell counts as relaxed if no force is over 0.15 eV/Å. A learned potential proposes how the ions follow a strain or a field, and directions in which it slides are pinned. That can leave one cell's modulus a fifth too high. The moduli are Voigt's averages, an upper bound. Neighbours are counted within 0.4 Å of the sum of their covalent radii but not across four-membered rings, and their means are over the atoms. The mean bond length averages each kind of bond's median. The formation energy is from the elements' crystals and molecules, whose runs had their own cutoff and k-meshes, with no correction. The electrons' responses are plain r²SCAN's. The spectrum is of independent electrons on a finer mesh, with the empty bands raised by HSE06's shift. Tauc's line is fitted where α is 100,000 to 400,000 per cm. The index is at 1550 nm, from that spectrum alone. The index leaves out the defects' absorption, below the Tauc gap or under 0.25 eV in r²SCAN. A nearly gapless cell's index can be a fifth from the others'.", "check_against_measurements": {"summary": "Against measurements on chalcogenide films and glasses, this method's mean error, and its root-mean-square error in a change, were: density 3% low and 4% (32 cases, and 1 with no value); Young's modulus 14% low and 20% (32 cases); index 7% high and 11% (18 cases); dielectric constant κ 4% high and 24% (8 cases, and 2 with no value); Tauc gap 22% low and 29% (27 cases). Over amorphous materials of all sorts, they were 1% high and 2% for 50 bond lengths, and 1% high and 13% for 53 coordination numbers. Between like materials the Tauc gap did no better than predicting no change. There were too few cases to judge dielectric constant κ. No formation energy or thermal conductivity was compared.", "properties": {"density": {"bar": "met", "least_change_taken_as_resolved": "10%"}, "Young's modulus": {"bar": "missed, with an error in a change of 20%, against a bar of 13% and 44% for predicting no change", "least_change_taken_as_resolved": "22%"}, "refractive index": {"bar": "missed, with an error in a change of 11%, against a bar of 3.5% and 22% for predicting no change", "least_change_taken_as_resolved": "13%"}, "mean bond length": {"bar": "missed, with an error in a change of 2.7% among films, against a bar of 2% and 22% for predicting no change", "least_change_taken_as_resolved": "4%"}, "mean coordination number": {"bar": "missed, with an error in a change of 13% (15% among films), against a bar of 10% and 69% for predicting no change", "least_change_taken_as_resolved": "17%"}}, "failed": {"Tauc gap, between like materials": "an error in a change of 29%, against a bar of 9% and 24% for predicting no change"}}, "atoms_in_the_cell": {"Ge": 35, "Sb": 32, "Te": 33}, "density_g_per_cm3": 5.735, "youngs_modulus_gpa": 34.888, "mean_coordination": 3.16, "mean_bond_length_angstrom": 2.729, "formation_energy_ev_per_atom": 0.086, "refractive_index": 5.069, "bulk_modulus_gpa": 24.271, "shear_modulus_gpa": 13.84, "hse06_gap_between_levels_at_gamma_ev": 0.661, "failures": ["It gave no response to a field. Its ε∞ was very uneven or far too large, as a level in the gap can make it, and is left out."], "structure_from_the_learned_potential": {"cubic_cell_side_angstrom": 14.461, "positions_angstrom": {"Ge": [[4.179, 1.106, 10.938], [5.87, 4.349, 13.266], [1.365, 6.583, 6.857], [12.579, 12.44, 4.985], [4.184, 8.11, 14.048], [3.502, 11.636, 0.878], [4.627, 6.456, 5.893], [5.259, 0.533, 3.233], [6.199, 12.807, 3.654], [4.992, 11.731, 5.465], [5.935, 3.356, 5.041], [4.772, 8.361, 7.356], [7.663, 8.861, 4.397], [3.59, 0.721, 1.402], [5.457, 12.198, 9.357], [6.836, 5.472, 5.8], [6.367, 9.899, 6.302], [10.866, 6.202, 4.553], [9.757, 9.992, 3.644], [2.079, 13.497, 4.237], [4.67, 11.112, 11.437], [12.622, 8.834, 14.11], [13.565, 4.148, 11.197], [3.419, 9.036, 11.911], [8.378, 6.524, 4.215], [10.841, 1.381, 13.21], [4.026, 12.781, 7.478], [8.623, 13.156, 3.736], [7.475, 5.507, 8.199], [13.437, 10.797, 11.058], [6.994, 3.239, 8.964], [12.206, 8.898, 8.129], [3.57, 12.66, 13.075], [6.053, 1.969, 7.081], [3.553, 0.878, 4.952]], "Sb": [[9.205, 1.189, 4.438], [5.825, 7.215, 9.5], [6.155, 11.521, 1.36], [2.283, 9.253, 1.081], [12.208, 8.849, 3.5], [10.847, 13.677, 11.673], [12.893, 3.425, 7.191], [7.098, 2.386, 2.883], [10.268, 4.218, 6.331], [1.633, 13.411, 1.616], [3.214, 4.701, 7.338], [8.844, 1.53, 9.885], [3.566, 6.371, 3.45], [8.056, 8.902, 10.269], [14.298, 6.704, 11.835], [2.906, 6.82, 10.563], [4.913, 0.451, 13.577], [3.657, 0.947, 7.629], [3.25, 3.57, 4.596], [12.333, 0.909, 4.849], [2.013, 2.233, 12.618], [12.98, 0.507, 10.156], [1.647, 11.461, 7.3], [13.169, 0.752, 2.116], [10.055, 5.99, 8.59], [0.788, 6.782, 4.262], [1.157, 13.874, 12.838], [13.699, 3.631, 1.85], [2.611, 10.888, 4.637], [9.762, 5.543, 0.256], [2.283, 8.707, 8.226], [6.801, 8.286, 0.193]], "Te": [[3.442, 5.683, 13.447], [9.544, 11.74, 1.704], [2.498, 3.04, 1.455], [12.381, 11.982, 13.263], [11.405, 3.327, 9.844], [10.917, 4.266, 2.64], [11.659, 13.688, 7.972], [9.827, 8.352, 6.996], [0.649, 12.996, 10.18], [6.685, 14.133, 10.618], [7.538, 6.399, 12.516], [5.07, 3.631, 10.686], [14.416, 4.032, 4.643], [11.799, 8.06, 11.618], [13.435, 9.833, 5.953], [11.307, 11.246, 9.318], [7.065, 10.537, 12.376], [13.619, 6.105, 8.184], [9.811, 11.751, 5.607], [1.126, 3.0, 9.984], [13.28, 2.528, 13.326], [13.334, 11.412, 2.562], [7.612, 11.048, 8.371], [7.926, 0.194, 6.822], [13.996, 6.495, 0.169], [8.635, 2.596, 12.548], [0.271, 14.099, 6.0], [10.494, 0.736, 1.238], [10.247, 8.269, 0.843], [7.313, 13.905, 0.112], [1.14, 9.87, 12.945], [7.335, 5.765, 1.794], [5.434, 8.952, 3.009]]}}, "structure_relaxed_by_dft": {"cubic_cell_side_angstrom": 14.555, "positions_angstrom": {"Ge": [[4.268, 1.029, 10.915], [6.21, 4.239, 13.292], [1.324, 6.829, 6.98], [12.659, 12.136, 4.4], [4.382, 8.245, 14.077], [3.521, 11.727, 0.788], [4.598, 6.531, 5.963], [5.079, 0.48, 3.402], [6.193, 12.877, 3.659], [4.967, 11.723, 5.407], [5.79, 3.449, 5.061], [4.779, 8.432, 7.464], [7.696, 8.92, 4.432], [3.507, 0.676, 1.466], [5.411, 12.231, 9.37], [6.806, 5.539, 5.837], [6.333, 9.921, 6.299], [10.962, 6.099, 4.818], [9.825, 10.163, 3.753], [1.864, 13.432, 4.219], [4.839, 11.138, 11.506], [12.953, 8.876, 14.383], [13.84, 4.281, 11.419], [3.52, 9.087, 11.933], [8.479, 6.563, 4.329], [11.012, 1.589, 13.14], [4.003, 12.771, 7.431], [8.651, 13.299, 3.731], [7.39, 5.564, 8.26], [13.059, 10.487, 11.13], [7.026, 3.221, 8.958], [12.122, 9.091, 8.238], [3.684, 12.755, 13.079], [5.927, 2.004, 7.076], [3.171, 0.924, 4.915]], "Sb": [[9.02, 1.324, 4.384], [5.988, 7.438, 9.62], [6.141, 11.566, 1.358], [2.355, 9.32, 0.985], [12.184, 8.677, 3.643], [10.83, 13.722, 11.741], [12.743, 3.459, 7.924], [6.848, 2.369, 2.863], [10.259, 4.138, 6.607], [1.539, 13.42, 1.522], [3.132, 4.866, 7.431], [9.068, 1.709, 9.926], [3.517, 6.486, 3.515], [8.467, 9.237, 10.107], [0.174, 6.774, 12.111], [3.238, 6.718, 10.706], [4.943, 0.483, 13.726], [3.556, 0.847, 7.63], [3.057, 3.694, 4.685], [12.64, 1.176, 4.693], [1.909, 2.03, 12.487], [13.035, 0.467, 10.384], [1.682, 11.367, 7.22], [13.266, 0.685, 1.907], [9.963, 6.116, 8.654], [1.096, 7.617, 4.409], [1.169, 13.7, 12.65], [14.095, 3.524, 2.023], [2.608, 10.725, 4.56], [10.059, 5.466, 0.485], [2.367, 8.882, 8.48], [7.067, 8.319, 14.469]], "Te": [[3.735, 5.757, 13.465], [9.798, 11.936, 1.775], [2.537, 3.092, 1.451], [12.295, 11.908, 13.352], [11.313, 3.724, 10.515], [11.131, 4.264, 2.835], [11.744, 0.527, 7.916], [9.786, 8.455, 7.029], [0.599, 13.175, 9.92], [6.621, 14.333, 10.393], [7.821, 6.321, 12.51], [5.145, 3.585, 10.754], [14.272, 3.426, 5.08], [12.115, 7.907, 11.802], [13.401, 10.008, 6.009], [10.913, 11.185, 9.654], [7.315, 10.664, 12.398], [13.717, 6.364, 8.41], [10.004, 12.057, 5.686], [1.054, 2.947, 9.94], [13.744, 2.641, 13.523], [13.76, 10.635, 2.151], [7.602, 11.251, 8.25], [7.743, 0.193, 6.674], [14.414, 6.595, 0.371], [8.423, 2.261, 12.638], [14.386, 13.837, 5.915], [10.559, 0.988, 1.151], [10.528, 8.249, 0.929], [7.324, 13.966, 0.17], [1.209, 9.985, 12.923], [7.562, 5.854, 1.848], [5.459, 8.927, 3.0]]}}, "run_times": ["melt and quench on a learned NEP in LAMMPS, and an anneal on PET-MAD-S 1.6, 6 runs (100 atoms): 1,016 to 1,062 s each on 4 vCPUs (AMD EPYC).", "r²SCAN+rVV10 relaxation in VASP, 6 runs (100 atoms): 402 to 2,094 s each on 16 vCPUs (AMD EPYC).", "r²SCAN response to a field in VASP, 2 runs (100 atoms): 2,212 to 3,080 s each on 16 vCPUs (AMD EPYC).", "r²SCAN+rVV10 force constants in VASP, 2 runs (100 atoms): 431 to 471 s each on 16 vCPUs (AMD EPYC).", "r²SCAN+rVV10 elastic constants in VASP, 6 runs (100 atoms): 649 to 1,046 s each on 16 vCPUs (AMD EPYC, Intel Xeon).", "HSE06 levels in VASP, 4 runs (100 atoms): 134 to 243 s each on 16 vCPUs (AMD EPYC).", "r²SCAN optical spectrum in VASP, 4 runs (100 atoms): 338 to 416 s each on 16 vCPUs (AMD EPYC, Intel Xeon).", "r²SCAN response to a field in VASP, with no result, 2 runs: 61 to 67 s each on 16 vCPUs (AMD EPYC, Intel Xeon)."]}